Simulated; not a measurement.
{"formula": "Si3N4", "space_group": "P6_3/m", "property": "a dopant's or impurity's charge states, levels and formation energy", "of": {"defect": "V on Si's site"}, "series": ["Guests on Si's site in Si3N4 (P6_3/m)", "V on Si's site in different crystals"], "results": {"r²SCAN": {"method": {"name": "r²SCAN supercell at one k-point, searched from several starting structures in PBEsol, corrected for its size, and set against HSE06's band edges, with the energies of the states that are stable or nearly so from a larger supercell of 168 atoms", "program": "VASP 6.6.1 for the supercells and the alignment of the band edges, and our DFT code for the host's permittivities, gap in HSE06 and competing phases, with our own scripts for the search, the relaxations and the size correction", "known_error": "As it's run here, against 45 measured levels of 3d metals on a site (19 in Si or Ge), this method was 0.21 eV off on average, or 17% of the gap (101% at worst), and mostly too high, where guessing mid-gap is 24% off. Any that it didn't find in the gap (8) count as at its edge. That missed our pass mark, since it often mistook the change from one guest to another. As it's run here, 30 levels of 3d metals were 0.19 eV from measured ones on average, or 22% of their mean depth, and mostly too high. Any that it didn't find in the gap (1) count as at its edge. The tests of the method as it's run here weren't blind: the calculation, and our rules for which values count, were refined after results on those cases had been seen, though nothing was fitted to them. With earlier builds and no larger supercell, a blind test passed our mark on 28 levels of Ti to Cu, nearly all in tetrahedral semiconductors, whose depths were 0.18 eV from measured ones on average (21% of the mean depth), though both in gaps of over 3.5 eV were 0.8 eV too high. Formation energies were checked only for 8 interstitial 3d metals in Si, and were 0.43 eV (16%) from measured ones on average, and mostly too low.", "formation_energies": "They are VASP's, all lowered by 0.15 eV, which is our DFT code's difference from it on single points at a charge of 0, each with its own elements. That is because VASP's PAW files here are lighter."}, "values": {"host_band_gap_in_HSE06_eV": 5.77, "stable_charges": [1, 0, -1, -2], "transition_levels": [{"charges": "+1/0", "above_valence_band_eV": 1.61, "below_conduction_band_eV": 4.15}, {"charges": "0/-1", "above_valence_band_eV": 3.04, "below_conduction_band_eV": 2.72}, {"charges": "-1/-2", "above_valence_band_eV": 5.23, "below_conduction_band_eV": 0.54}], "formation_energy_with_fermi_level_at_valence_band_top_eV": {"+1": 0.09, "0": 1.71, "-1": 4.75, "-2": 9.98, "-3": 16.14}, "formation_energy_with_fermi_level_in_mid_gap_eV": 1.71, "growth_for_these_energies": {"favours_the_defect": "most", "chemical_potentials_from_elements_at_0_K_eV": {"V": -1.68, "Si": -1.6}, "in_equilibrium_with": ["N₂ gas at 1000 K and 1 bar", "solid VN from the Materials Project"]}, "unpaired_electrons": {"+1": 0, "0": 1, "-1": 2, "-2": 3}, "capture_of_a_carrier": {"charge_before": -1, "captures": "hole", "zero_phonon_line_eV": 3.04, "relaxation_energy_eV": 0.75, "mean_phonon_energy_meV": 102, "huang_rhys_factor": 7.3, "classical_barrier_to_nonradiative_capture_eV": 1.77, "emission_peak_if_radiative_eV": 2.3, "emission_width_at_300_K_eV": 0.66}}, "bader_charges": {"method": "Bader's partition of r²SCAN's density in our DFT code, on VASP's structures and spins, in units of e. They are usually much smaller than formal charges.", "by_the_cell's_charge": {"+1": {"guest": 2.06, "atom_that_it_replaces": 3.22, "nearest_neighbours": [{"element": "N", "count": 4, "mean_charge": -1.96, "in_the_perfect_crystal": -2.41}]}, "0": {"guest": 1.92, "atom_that_it_replaces": 3.22, "nearest_neighbours": [{"element": "N", "count": 4, "mean_charge": -2.1, "in_the_perfect_crystal": -2.41}]}, "−1": {"guest": 1.73, "atom_that_it_replaces": 3.22, "nearest_neighbours": [{"element": "N", "count": 4, "mean_charge": -2.23, "in_the_perfect_crystal": -2.41}]}, "−2": {"guest": 1.46, "atom_that_it_replaces": 3.22, "nearest_neighbours": [{"element": "N", "count": 4, "mean_charge": -2.32, "in_the_perfect_crystal": -2.41}]}}}, "second_code": {"method": "Our DFT code repeated the stable states in r²SCAN as single points on VASP's structures and spins, with its own PAW files and its own energies of the elements. It then searched each for a lower electronic state, with the spin free and the atoms held. The structures, the band edges, any change in a larger supercell and any hydrogen-like estimate are taken from the first calculation, so those aren't checked.", "levels_above_valence_band": {"(+1/0)": {"VASP_eV": 1.61, "dft_eV": 1.64, "difference_as_percent_of_the_gap": 0.4}, "(0/−1)": {"VASP_eV": 3.04, "dft_eV": 3.06, "difference_as_percent_of_the_gap": 0.3}, "(−1/−2)": {"VASP_eV": 5.23, "dft_eV": 5.23, "difference_as_percent_of_the_gap": 0.0}}, "formation_energy_from_the_elements_in_mid_gap": {"VASP_eV": 1.78, "dft_eV": 1.63, "difference_as_percent": -8.4}, "search_by_charge": {"+1": "It found no state more than 0.05 eV lower.", "0": "It found no state more than 0.05 eV lower.", "−1": "It found no state more than 0.05 eV lower.", "−2": "It found no state more than 0.05 eV lower."}}, "g0w0": {"method": "Our DFT code ran G₀W₀ from r²SCAN, without spin–orbit coupling, on the host's own cell, with a k-mesh of 5×2×2, and on the defect's closed shells, with the supercell's 84 sites and one k-point. A closed shell's quasiparticle gives the level with the atoms held, and our own code corrects that for the cell's size, taking its charge as a point. VASP's energy of the relaxation that follows is added where an electron leaves, and subtracted where one arrives. A level that takes several electrons at once is the mean of its steps. These levels weren't converged in the cell's size or checked against measurements, and a d or f level can depend strongly on the functional from which G₀W₀ starts.", "host's_gap_eV": 6.63, "levels": {"(+1/0)": {"r²SCAN's_level_as_percent_of_HSE06's_gap": 28, "G₀W₀'s_level_above_its_valence_band_eV": 1.76, "as_percent_of_its_gap": 27, "steps": [{"from_charge": 1, "to_charge": 0, "G₀W₀'s_level_with_the_atoms_held_eV": 2.44, "r²SCAN's_relaxation_energy_eV": 0.68}]}}}}, "HSE06": {"method": {"name": "HSE06 supercell at one k-point, with the atoms relaxed from where r²SCAN left them after a search in PBEsol, and corrected for its size, with r²SCAN's changes of energy in a larger supercell of 168 atoms", "program": "Our DFT code, after the semilocal runs in VASP 6.6.1, with our own scripts for the search, the relaxations and the size correction", "known_error": "As it's run here, against 45 measured levels of 3d metals on a site (19 in Si or Ge), this method was 0.18 eV off on average, or 16% of the gap (101% at worst), where guessing mid-gap is 24% off. Any that it didn't find in the gap (7) count as at its edge. That missed our pass mark, since it often mistook the change from one guest to another. As it's run here, 30 levels of 3d metals were 0.18 eV from measured ones on average, or 21% of their mean depth. Any that it didn't find in the gap (5) count as at its edge. The tests of the method as it's run here weren't blind: the calculation, and our rules for which values count, were refined after results on those cases had been seen, though nothing was fitted to them."}, "values": {"host_band_gap_eV": 5.77, "stable_charges": [1, 0, -1, -2], "transition_levels": [{"charges": "+1/0", "above_valence_band_eV": 1.14, "below_conduction_band_eV": 4.63}, {"charges": "0/-1", "above_valence_band_eV": 2.7, "below_conduction_band_eV": 3.07}, {"charges": "-1/-2", "above_valence_band_eV": 5.09, "below_conduction_band_eV": 0.68}], "capture_of_a_carrier": {"charge_before": 0, "captures": "electron", "zero_phonon_line_eV": 3.07, "relaxation_energy_eV": 0.84, "mean_phonon_energy_meV": 114, "huang_rhys_factor": 7.3, "classical_barrier_to_nonradiative_capture_eV": 1.49, "emission_peak_if_radiative_eV": 2.23, "emission_width_at_300_K_eV": 0.74}}}, "DD-RSH-CAM": {"method": {"name": "DD-RSH-CAM supercell at one k-point, with the atoms relaxed from where r²SCAN left them after a search in PBEsol, and corrected for its size, with r²SCAN's changes of energy in a larger supercell of 168 atoms", "program": "Our DFT code, after the semilocal runs in VASP 6.6.1, with our own scripts for the search, the relaxations and the size correction", "known_error": "As it's run here, against 42 measured levels of 3d metals on a site (19 in Si or Ge), this method was 0.23 eV off on average, or 19% of the gap (89% at worst), where guessing mid-gap is 24% off. Any that it didn't find in the gap (7) count as at its edge. That missed our pass mark, since it often mistook the change from one guest to another. It gave no value for 3 more. As it's run here, 27 levels of 3d metals were 0.44 eV from measured ones on average, or 51% of their mean depth. We count that as a miss. Any that it didn't find in the gap (7) count as at its edge. It gave no value for 3 more, which may be the harder ones. The tests of the method as it's run here weren't blind: the calculation, and our rules for which values count, were refined after results on those cases had been seen, though nothing was fitted to them."}, "values": {"host_band_gap_eV": 6.87, "stable_charges": [1, 0, -1, -2], "transition_levels": [{"charges": "+1/0", "above_valence_band_eV": 1.18, "below_conduction_band_eV": 5.69}, {"charges": "0/-1", "above_valence_band_eV": 2.78, "below_conduction_band_eV": 4.09}, {"charges": "-1/-2", "above_valence_band_eV": 5.72, "below_conduction_band_eV": 1.15}], "capture_of_a_carrier": {"charge_before": 0, "captures": "electron", "zero_phonon_line_eV": 4.09, "relaxation_energy_eV": 0.89, "mean_phonon_energy_meV": 115, "huang_rhys_factor": 7.8, "classical_barrier_to_nonradiative_capture_eV": 2.86, "emission_peak_if_radiative_eV": 3.2, "emission_width_at_300_K_eV": 0.76}}}}, "agreement": "The functionals r²SCAN, HSE06 and DD-RSH-CAM agree that this defect can turn positive (a donor level) or negative (an acceptor level), and that it is stable at a charge of +1, 0, −1 and −2. A level counts here however deep it is, and needn't dope the crystal. Of the levels that can be compared, (0/−1) differs most: r²SCAN, HSE06 and DD-RSH-CAM put it 53%, 47% and 40% of the way up their gaps, and differ by 13% of the gap. These results aren't independent: the hybrids start from r²SCAN's structures and spins, or from each other's, and try no other charge, and r²SCAN takes HSE06's band edges.", "formation_energy_from_the_elements_in_mid_gap": {"about": "The guest comes from its element at 0 K, and any atom that it replaces returns to its own, so no compound limits their chemical potentials. The Fermi level is in the middle of HSE06's gap, and each method has its own lowest charge there. The elements have r²SCAN's structures and magnetic orders in each method, but for weak moments and moves worth under 0.05 eV, and any change that r²SCAN found in a larger supercell is added in each. Unless it's noted otherwise, the r²SCAN and rev-vdW-DF2 values are VASP's, shifted by our DFT code's difference from it on single points in r²SCAN. The HSE06 value comes from the same code and supercells as its levels, with no dispersion forces. The rev-vdW-DF2 value comes from single points in VASP on r²SCAN's structures and spins, at each charge within 0.5 eV of the lowest in r²SCAN. HSE06's and rev-vdW-DF2's formation energies haven't been checked against measurements. The charge in mid-gap is 0 in r²SCAN, −1 in HSE06, 0 in rev-vdW-DF2. HSE06's value rests on elemental V, and a hybrid is poorly suited to a metal with partly filled d bands.", "r²SCAN": {"program": "VASP, shifted towards our DFT code", "charge": 0, "energy_eV": 1.63}, "HSE06": {"program": "our DFT code", "charge": -1, "energy_eV": 1.04, "by_charge_with_fermi_level_at_valence_band_top_eV": {"+1": 0.08, "0": 1.22, "−1": 3.92, "−2": 9.01}}, "rev-vdW-DF2": {"program": "VASP, shifted towards our DFT code", "charge": 0, "energy_eV": 1.91}, "agreement": {"on_the_sign": "they agree", "spread_eV": 0.87, "spread_as_percent_of_the_mean_size": 57}}, "explaining_quantities": {"about": "These are for the first supercell, and the charges that came out stable, except those whose energy is only an estimate. Each functional relaxes from the last one's structure, and stops once it's predicted to gain under 8 meV more (16 in r²SCAN, after its first step), so distances may be a few hundredths of an Å off its own minimum, or still the last one's. One k-point can split bonds that should be equal, by as much as 6% for a soft centre in a narrow gap, and so a splitting of that size doesn't show a real distortion. A guest's move off its site may be false too. Orbitals are Kohn–Sham ones at the supercell's one k-point, which misses the band edges, and count from that functional's own valence-band top with no correction for the cell's charge, so they aren't transition levels. The nearest atoms needn't all be bonded.", "host_band_edges_on_r²SCAN's_structure_with_the_mean_potentials_aligned": {"r²SCAN": {"valence_band_top_eV": 0.0, "conduction_band_bottom_eV": 4.98}, "HSE06": {"valence_band_top_eV": -0.69, "conduction_band_bottom_eV": 5.08}}, "host_static_permittivity_in_r²SCAN_principal_values": [7.8, 7.8, 7.8], "r²SCAN": {"moments_and_shares": "within VASP's atomic spheres", "nearest_atoms_of_the_replaced_atom_Å": {"N": [1.73, 1.73, 1.74, 1.74]}, "by_charge": {"+1": {"no_atom_moved_in_this_functional": true, "nearest_atoms_Å": {"N": [1.79, 1.8, 1.8, 1.8]}, "guest_off_its_site_Å": 0.07, "largest_move_of_a_host_atom_Å": 0.1, "the_cell's_moment_μB": 0, "highest_filled_orbital": {"eV": -0.34, "percent_on_the_guest": 1}, "lowest_empty_orbital": {"eV": 1.3, "percent_on_the_guest": 82}}, "0": {"nearest_atoms_Å": {"N": [1.85, 1.85, 1.85, 1.88]}, "guest_off_its_site_Å": 0.09, "largest_move_of_a_host_atom_Å": 0.15, "the_cell's_moment_μB": 1, "moment_on_the_guest_μB": 0.97, "highest_filled_orbital": {"eV": 1.15, "percent_on_the_guest": 81}, "lowest_empty_orbital": {"eV": 2.15, "percent_on_the_guest": 81}}, "-1": {"nearest_atoms_Å": {"N": [1.88, 1.93, 1.93, 1.96]}, "guest_off_its_site_Å": 0.15, "largest_move_of_a_host_atom_Å": 0.23, "the_cell's_moment_μB": 2, "moment_on_the_guest_μB": 1.76, "highest_filled_orbital": {"eV": 2.22, "percent_on_the_guest": 83}, "lowest_empty_orbital": {"eV": 3.93, "percent_on_the_guest": 80}}, "-2": {"nearest_atoms_Å": {"N": [1.98, 1.98, 1.98, 2.01]}, "guest_off_its_site_Å": 0.18, "largest_move_of_a_host_atom_Å": 0.32, "the_cell's_moment_μB": 3, "moment_on_the_guest_μB": 2.35, "highest_filled_orbital": {"eV": 3.94, "percent_on_the_guest": 82}, "lowest_empty_orbital": {"eV": 4.95, "percent_on_the_guest": 75}}}}, "HSE06": {"moments_and_shares": "Hirshfeld's and Voronoi's, in our DFT code", "nearest_atoms_of_the_replaced_atom_Å": {"N": [1.73, 1.73, 1.74, 1.74]}, "by_charge": {"+1": {"nearest_atoms_Å": {"N": [1.78, 1.78, 1.78, 1.79]}, "guest_off_its_site_Å": 0.05, "largest_move_of_a_host_atom_Å": 0.07, "the_cell's_moment_μB": 0, "highest_filled_orbital": {"eV": -0.37, "percent_on_the_guest": 0}, "lowest_empty_orbital": {"eV": 2.51, "percent_on_the_guest": 68}}, "0": {"nearest_atoms_Å": {"N": [1.82, 1.83, 1.83, 1.86]}, "guest_off_its_site_Å": 0.08, "largest_move_of_a_host_atom_Å": 0.13, "the_cell's_moment_μB": 1, "moment_on_the_guest_μB": 0.92, "highest_filled_orbital": {"eV": 0.45, "percent_on_the_guest": 57}, "lowest_empty_orbital": {"eV": 3.49, "percent_on_the_guest": 67}}, "-1": {"nearest_atoms_Å": {"N": [1.87, 1.92, 1.92, 1.94]}, "guest_off_its_site_Å": 0.14, "largest_move_of_a_host_atom_Å": 0.21, "the_cell's_moment_μB": 2, "moment_on_the_guest_μB": 1.73, "highest_filled_orbital": {"eV": 1.68, "percent_on_the_guest": 62}, "lowest_empty_orbital": {"eV": 5.12, "percent_on_the_guest": 52}}, "-2": {"nearest_atoms_Å": {"N": [1.98, 1.98, 1.98, 2.0]}, "guest_off_its_site_Å": 0.17, "largest_move_of_a_host_atom_Å": 0.32, "the_cell's_moment_μB": 3, "moment_on_the_guest_μB": 2.38, "highest_filled_orbital": {"eV": 3.81, "percent_on_the_guest": 61}, "lowest_empty_orbital": {"eV": 6.04, "percent_on_the_guest": 26}}}}, "DD-RSH-CAM": {"moments_and_shares": "Hirshfeld's and Voronoi's, in our DFT code", "nearest_atoms_of_the_replaced_atom_Å": {"N": [1.73, 1.74, 1.74, 1.74]}, "by_charge": {"+1": {"nearest_atoms_Å": {"N": [1.77, 1.78, 1.78, 1.78]}, "guest_off_its_site_Å": 0.05, "largest_move_of_a_host_atom_Å": 0.07, "the_cell's_moment_μB": 0, "highest_filled_orbital": {"eV": -0.38, "percent_on_the_guest": 0}, "lowest_empty_orbital": {"eV": 3.89, "percent_on_the_guest": 68}}, "0": {"nearest_atoms_Å": {"N": [1.83, 1.83, 1.83, 1.86]}, "guest_off_its_site_Å": 0.07, "largest_move_of_a_host_atom_Å": 0.13, "the_cell's_moment_μB": 1, "moment_on_the_guest_μB": 0.96, "highest_filled_orbital": {"eV": -0.25, "percent_on_the_guest": 11}, "lowest_empty_orbital": {"eV": 4.79, "percent_on_the_guest": 66}}, "-1": {"nearest_atoms_Å": {"N": [1.89, 1.93, 1.93, 1.93]}, "guest_off_its_site_Å": 0.09, "largest_move_of_a_host_atom_Å": 0.21, "the_cell's_moment_μB": 2, "moment_on_the_guest_μB": 1.77, "highest_filled_orbital": {"eV": 0.81, "percent_on_the_guest": 41}, "lowest_empty_orbital": {"eV": 6.47, "percent_on_the_guest": 46}}, "-2": {"nearest_atoms_Å": {"N": [1.99, 2.0, 2.0, 2.01]}, "guest_off_its_site_Å": 0.16, "largest_move_of_a_host_atom_Å": 0.33, "the_cell's_moment_μB": 3, "moment_on_the_guest_μB": 2.5, "highest_filled_orbital": {"eV": 3.44, "percent_on_the_guest": 63}, "lowest_empty_orbital": {"eV": 7.25, "percent_on_the_guest": 6}}}}}, "structure": {"host": {"relaxed_in": "r²SCAN", "relaxed_by": "our DFT code", "cell": {"a": 7.606, "c": 2.906}, "sites": [["Si", "6h", 0.1754, 0.406, 0.25], ["N", "2c", "1/3", "2/3", 0.25], ["N", "6h", 0.3303, 0.2991, 0.25]], "starting_structure": "a measured one from the Crystallography Open Database"}, "defect_in_r²SCAN": {"supercell_vectors_Å": [[3.803, -6.587, 5.812], [-7.606, 0.0, 5.812], [-3.803, -6.587, -5.812]], "the_16_nearest_atoms_from_the_guest_by_charge_Å": {"+1": [["N", -0.79, -0.49, -1.54], ["N", 1.66, -0.69, 0.0], ["N", -0.79, -0.49, 1.54], ["N", 0.29, 1.78, 0.0], ["Si", 0.07, 0.04, 2.96], ["Si", 0.07, 0.05, -2.96], ["Si", -1.13, 2.8, 0.0], ["N", -2.49, 1.72, 0.0], ["Si", -2.2, -1.53, -1.47], ["Si", -2.21, -1.53, 1.47], ["Si", 1.9, 2.45, 0.0], ["Si", 2.5, -1.14, -1.49], ["Si", 2.5, -1.14, 1.49], ["N", -2.11, -2.44, 0.0], ["N", 0.27, 1.74, 2.9], ["N", 0.27, 1.75, -2.9]], "0": [["N", -0.79, -0.52, -1.59], ["N", 0.3, 1.83, 0.0], ["N", -0.78, -0.52, 1.59], ["N", 1.73, -0.75, 0.0], ["Si", 0.09, 0.01, -2.96], ["Si", 0.09, 0.0, 2.96], ["N", -2.46, 1.7, 0.0], ["Si", -1.11, 2.8, 0.0], ["Si", -2.16, -1.54, -1.48], ["Si", -2.16, -1.54, 1.48], ["Si", 1.91, 2.42, 0.0], ["Si", 2.52, -1.16, 1.46], ["Si", 2.52, -1.17, -1.46], ["N", -2.09, -2.46, 0.0], ["N", 0.29, 1.71, 2.92], ["N", 0.3, 1.72, -2.91]], "-1": [["N", 0.37, 1.85, 0.0], ["N", -0.76, -0.67, 1.65], ["N", -0.77, -0.65, -1.65], ["N", 1.79, -0.8, 0.0], ["N", -2.39, 1.6, 0.0], ["Si", -1.06, 2.74, 0.0], ["Si", 0.12, -0.1, -2.95], ["Si", 0.12, -0.12, 2.95], ["Si", -2.12, -1.63, 1.49], ["Si", -2.12, -1.63, -1.5], ["Si", 1.96, 2.36, -0.01], ["Si", 2.55, -1.23, 1.44], ["Si", 2.55, -1.23, -1.45], ["N", -2.08, -2.55, -0.01], ["N", 0.32, 1.61, 2.92], ["N", 0.34, 1.63, -2.92]], "-2": [["N", -0.77, -0.59, -1.72], ["N", -0.74, -0.63, 1.73], ["N", 0.42, 1.94, 0.02], ["N", 1.86, -0.78, 0.01], ["N", -2.34, 1.66, 0.01], ["Si", 0.18, -0.02, -2.92], ["Si", 0.17, -0.05, 2.95], ["Si", -0.99, 2.79, 0.01], ["Si", -2.08, -1.57, -1.5], ["Si", -2.07, -1.57, 1.51], ["Si", 1.99, 2.43, 0.01], ["Si", 2.6, -1.17, -1.43], ["Si", 2.6, -1.16, 1.45], ["N", -2.05, -2.49, 0.0], ["N", 0.4, 1.71, -2.92], ["N", 0.37, 1.68, 2.95]]}}}, "notes": {"on all the methods": ["Charges from +1 to −3 were calculated, in a supercell of 84 atoms whose images lie 9.6 Å apart. There, at one mean-value k-point, away from Γ, VASP relaxed 63 defect structures with PBEsol, and then, with r²SCAN, the best at each charge that the defect held. A relaxation stops, often at its first step in the second functional, once it is predicted to gain under 4 meV more in the first or 8 meV in the second (16 after its first step), and that gain is counted. One that runs out of steps may have up to 50 meV left. The size correction (after Kumagai and Oba) uses a static permittivity of 7.7 to 7.8 by axis. Of the structures in PBEsol, 28 began from random distortions, at charges of +1, 0, −1, −2 and −3. Where PBEsol left other forms near the best there, the lowest few were relaxed in r²SCAN too. Last, four in PBEsol began from the best structure of a nearby charge. That stage found no clearly lower state that is counted.", "Only the nearest neighbours are listed, so longer bonds may be left out.", "Every value leaves out spin–orbit coupling, which in r²SCAN hardly changes the host's gap.", "The host was relaxed with its symmetry kept. On a coarser k-mesh that both codes took, VASP's gap with the supercell's PAW files differs from our DFT code's in HSE06 by −0.003 eV (−0.1%), and in DD-RSH-CAM by +0.005 eV (+0.1%).", "DD-RSH-CAM's share of exact exchange comes from the electronic permittivity in r²SCAN, and wasn't made self-consistent. Fitted to the screening in the random-phase approximation on r²SCAN's bands, its inverse range is 1.46 Å⁻¹.", "The search can still miss a lower structure. In 91 settled defects of a random sample, twelve further random starting structures at each charge that they held lowered the least energy at some Fermi level by over 0.1 eV in 11, in r²SCAN's first supercell. The median of those falls was 0.4 eV (17% of the gap), and the largest 1.9 eV. Counting unstable charges too, 27 of 424 states fell by over 0.1 eV. This record's values include no such further random structures.", "To scale any error here, 0.1 eV is 1.7% of this crystal's gap in HSE06. The tests and other runs of ours that the methods' notes cite mostly used earlier builds of the programs."], "on r²SCAN": ["Aligned by the mean electrostatic potential, HSE06's valence-band top lies 0.69 eV below r²SCAN's, and its conduction-band bottom 0.10 eV above r²SCAN's, whose gap is 4.98 eV with the supercell's settings. Unless it is said below, a deep level stays put while those edges move, so its depth changes by that edge's shift.", "With r²SCAN, VASP also relaxed the states that are stable or nearly so in a larger supercell, of 168 atoms whose images lie 13.2 Å apart, and corrected them likewise. That changed their energies by −0.01 eV at +1, −0.01 eV at 0, −0.02 eV at −1 and −0.02 eV at −2. The results include those changes, while the structures and the relaxation that follows a capture are the first cell's. Any other charge takes the change of the nearest one that was repeated. Counting from the valence-band top, the first cell alone gave (+1/0) at 1.61 eV; (0/−1) at 3.05 eV; (−1/−2) at 5.23 eV.", "At a charge of +1, it has 4 N at 1.80 Å, where Si had 4 N at 1.73 Å. At a charge of 0, with one unpaired electron and 88% of the atoms' spin on one V, it has 4 N at 1.85 to 1.88 Å, where Si had 4 N at 1.73 Å. At a charge of −1, with two unpaired electrons and 96% of the atoms' spin on one V, it has 4 N at 1.88 to 1.96 Å, where Si had 4 N at 1.73 Å. At a charge of −2, with three unpaired electrons and 94% of the atoms' spin on one V, it has 4 N at 1.98 to 2.01 Å, where Si had 4 N at 1.73 Å.", "At a charge of −1 the defect can capture a hole from the valence-band top, which frees 3.04 eV. The atoms then move, by 1.1 amu^½ Å in mass-weighted distance, and give 0.75 eV to phonons, so the emission peaks at 2.30 eV. Of that relaxation, 0.23 eV is the correction for the cell's size, mostly for the ions' polarisation beyond it. The motion and its forces are only those within the cell. By the forces that set off that motion, the phonons' mean energy is 102 meV, and so the Huang–Rhys factor is 7.3. That makes the band 0.65 eV wide at half its height in the cold, and 0.66 eV at 300 K. The two states' parabolas cross 1.8 eV up, which is the classical barrier to capture without light. Any error in HSE06's gap passes into these energies. Stiff modes rule the phonons' mean energy, so the Huang–Rhys factor is a lower bound. This isn't the light of a transition within V's own d or f shells, which wasn't calculated. The hole is taken from its band's edge, though by this method it first traps itself in this crystal, by 0.16 eV, which would lower the zero-phonon line by as much. In our tests of an earlier version of this method in GaN, emission peaks were 0.15 to 0.9 eV too low, or 4 to 26% of its gap.", "Where V has a partly filled d or f shell, its levels are less sure, since r²SCAN misplaces such a shell.", "N₂ is taken as no richer than at 1000 K and 1 bar, and all else is at 0 K. With the Fermi level less than 1.02 eV below the conduction-band bottom its energy is below zero, so it would form until it had pushed the Fermi level back.", "The size correction reaches 2.3 eV in the first supercell, so the energy at a charge of −3 is less sure. HSE06 often makes so wide a gap too narrow, by a few tenths of an eV or, in the widest, by over 2 eV, so levels may lie further from one edge or both than is given, and one just inside the true gap may be missed. The edges' error also passes into the formation energies of charged states, and of those with a shallow or localised carrier.", "The chemical potentials rest on energies at 0 K in r²SCAN, by our DFT code, of the elements, the host and any competing phases, each relaxed within its symmetry and searched for lower magnetic states in small cells. Those phases were picked from lists of known and predicted crystals by earlier calculations and learned potentials' estimates, so one may have been missed. Unmeasured cells that seem to be only the host with a little of the guest weren't counted."], "on HSE06": ["Our DFT code then relaxed the perfect cell and six of the defect's structures in HSE06, on the same lattice. The perfect cell's atoms hardly moved. The valence-band top and the gap of 5.77 eV are HSE06's by our DFT code for the crystal's own cell, whose atoms were relaxed likewise, but on a k-mesh and with its symmetry kept. That hardly changed the gap.", "At each structure's end our DFT code searched for a lower electronic state, with the net spin free. The atoms were held in that search, so it can miss a state that is lower only once they have moved. For the states that count it found none more than 0.03 eV lower.", "With r²SCAN, VASP also relaxed the states that are stable or nearly so in a larger supercell, of 168 atoms whose images lie 13.2 Å apart, and corrected them likewise. That changed their energies by −0.01 eV at +1, −0.01 eV at 0, −0.02 eV at −1 and −0.02 eV at −2. HSE06 wasn't run in that cell, and its energies at those charges are given the same changes. Any other charge takes the change of the nearest one that was repeated.", "As the Fermi level rises through the gap, the defect's charge goes from +1 to 0, then −1, then −2. (+1/0) lies 1.14 eV above the valence-band top and 4.63 eV below the conduction-band bottom. (0/−1) lies 2.70 eV above the valence-band top and 3.07 eV below the conduction-band bottom. (−1/−2) lies 5.09 eV above the valence-band top and 0.68 eV below the conduction-band bottom.", "Counting from the valence-band top, the study from r²SCAN's energies, in the same gap, has (+1/0) at 1.61 eV; (0/−1) at 3.04 eV; (−1/−2) at 5.23 eV.", "At a charge of +1, it has 4 N at 1.78 Å, where Si had 4 N at 1.73 Å. At a charge of 0, with one unpaired electron and 91% of the atoms' spin on one V, it has 4 N at 1.82 to 1.86 Å, where Si had 4 N at 1.73 Å. At a charge of −1, with two unpaired electrons and 86% of the atoms' spin on one V, it has 4 N at 1.87 to 1.94 Å, where Si had 4 N at 1.73 Å. At a charge of −2, with three unpaired electrons and 79% of the atoms' spin on one V, it has 4 N at 1.98 Å, where Si had 4 N at 1.73 Å.", "The defect's own relaxation in HSE06 gained 0.02 eV at +1, 0.02 eV at 0, 0.01 eV at −1, 0.01 eV at −2 and 0.01 eV at −3.", "At a charge of 0 the defect can capture an electron from the conduction-band bottom, which frees 3.07 eV. The atoms then move, by 1.1 amu^½ Å in mass-weighted distance, and give 0.84 eV to phonons, so the emission peaks at 2.23 eV. Of that relaxation, 0.24 eV is the correction for the cell's size, mostly for the ions' polarisation beyond it. The motion and its forces are only those within the cell. By the forces that set off that motion, the phonons' mean energy is 114 meV, and so the Huang–Rhys factor is 7.3. That makes the band 0.73 eV wide at half its height in the cold, and 0.74 eV at 300 K. The two states' parabolas cross 1.5 eV up, which is the classical barrier to capture without light. Any error in HSE06's gap passes into these energies. Stiff modes rule the phonons' mean energy, so the Huang–Rhys factor is a lower bound. This isn't the light of a transition within V's own d or f shells, which wasn't calculated. This hybrid's light, as it's calculated here, wasn't checked against measurement.", "Where V has a partly filled d or f shell, its levels are less sure, since its starting structures and spins come from semilocal functionals, and a hybrid too can misplace such a shell.", "HSE06 often makes so wide a gap too narrow, by a few tenths of an eV or, in the widest, by over 2 eV, so levels may lie further from one edge or both than is given, and one just inside the true gap may be missed."], "on DD-RSH-CAM": ["Our DFT code then relaxed the perfect cell and six of the defect's structures in DD-RSH-CAM, on the same lattice. The perfect cell's atoms moved by up to 0.01 Å, which gained 0.00 eV, and the defect's structures were given the same moves beforehand. The valence-band top and the gap of 6.87 eV are DD-RSH-CAM's by our DFT code for the crystal's own cell, whose atoms were relaxed likewise, but on a k-mesh and with its symmetry kept. That hardly changed the gap. DD-RSH-CAM's share of exact exchange falls from 100% at short range to 25% at long range, which is the inverse of the crystal's electronic permittivity, and is half way between at 0.3 Å.", "At each structure's end our DFT code searched for a lower electronic state, with the net spin free. The atoms were held in that search, so it can miss a state that is lower only once they have moved. For the states that count it found none more than 0.03 eV lower.", "With r²SCAN, VASP also relaxed the states that are stable or nearly so in a larger supercell, of 168 atoms whose images lie 13.2 Å apart, and corrected them likewise. That changed their energies by −0.01 eV at +1, −0.01 eV at 0, −0.02 eV at −1 and −0.02 eV at −2. DD-RSH-CAM wasn't run in that cell, and its energies at those charges are given the same changes. Any other charge takes the change of the nearest one that was repeated.", "As the Fermi level rises through the gap, the defect's charge goes from +1 to 0, then −1, then −2. (+1/0) lies 1.18 eV above the valence-band top and 5.69 eV below the conduction-band bottom. (0/−1) lies 2.78 eV above the valence-band top and 4.09 eV below the conduction-band bottom. (−1/−2) lies 5.72 eV above the valence-band top and 1.15 eV below the conduction-band bottom.", "Counting from the valence-band top, the study from r²SCAN's energies, in HSE06's gap of 5.8 eV, has (+1/0) at 1.61 eV; (0/−1) at 3.04 eV; (−1/−2) at 5.23 eV. That puts (+1/0) 4.15 eV, (0/−1) 2.72 eV and (−1/−2) 0.54 eV below HSE06's conduction-band bottom.", "At a charge of +1, it has 4 N at 1.78 Å, where Si had 4 N at 1.73 Å. At a charge of 0, with one unpaired electron and 92% of the atoms' spin on one V, it has 4 N at 1.83 to 1.86 Å, where Si had 4 N at 1.73 Å. At a charge of −1, with two unpaired electrons and 89% of the atoms' spin on one V, it has 4 N at 1.89 to 1.93 Å, where Si had 4 N at 1.73 Å. At a charge of −2, with three unpaired electrons and 83% of the atoms' spin on one V, it has 4 N at 2.00 Å, where Si had 4 N at 1.73 Å.", "The defect's own relaxation in DD-RSH-CAM gained 0.04 eV at +1, 0.02 eV at 0, 0.03 eV at −1, 0.04 eV at −2 and 0.03 eV at −3.", "At a charge of 0 the defect can capture an electron from the conduction-band bottom, which frees 4.09 eV. The atoms then move, by 1.0 amu^½ Å in mass-weighted distance, and give 0.89 eV to phonons, so the emission peaks at 3.20 eV. Of that relaxation, 0.25 eV is the correction for the cell's size, mostly for the ions' polarisation beyond it. The motion and its forces are only those within the cell. By the forces that set off that motion, the phonons' mean energy is 115 meV, and so the Huang–Rhys factor is 7.8. That makes the band 0.76 eV wide at half its height in the cold, and 0.76 eV at 300 K. The two states' parabolas cross 2.9 eV up, which is the classical barrier to capture without light. Any error in DD-RSH-CAM's gap passes into these energies. Stiff modes rule the phonons' mean energy, so the Huang–Rhys factor is a lower bound. This isn't the light of a transition within V's own d or f shells, which wasn't calculated. This hybrid's light, as it's calculated here, wasn't checked against measurement.", "Where V has a partly filled d or f shell, its levels are less sure, since its starting structures and spins come from semilocal functionals, and a hybrid too can misplace such a shell."]}, "run_times": ["HSE06 single point, with a search for lower states, in our DFT code (84 atoms): 217 s on 8 vCPUs (AMD EPYC).", "HSE06 relaxation, with a search for lower states, in our DFT code (84 atoms): 79 s on 8 vCPUs (AMD EPYC).", "HSE06 band edges of the host in our DFT code (14 atoms): 9 s on 16 vCPUs (AMD EPYC).", "HSE06 relaxation of the host's own cell in our DFT code (14 atoms): 15 s on 8 vCPUs (AMD EPYC).", "HSE06 band edges of the host in our DFT code (14 atoms): 36 s on 8 vCPUs (Intel Xeon).", "HSE06 relaxation, with a search for lower states, in our DFT code, 5 runs (84 atoms): 16 to 37 s each on one H200.", "HSE06 relaxation, with a search for lower states, in our DFT code (84 atoms): 19 s on one H100.", "DD-RSH-CAM single point, with a search for lower states, in our DFT code (84 atoms): 264 s on 8 vCPUs (AMD EPYC).", "DD-RSH-CAM relaxation, with a search for lower states, in our DFT code (84 atoms): 142 s on 8 vCPUs (AMD EPYC).", "DD-RSH-CAM band edges of the host in our DFT code (14 atoms): 12 s on 16 vCPUs (AMD EPYC).", "DD-RSH-CAM relaxation of the host's own cell in our DFT code (14 atoms): 55 s on 8 vCPUs (Intel Xeon).", "DD-RSH-CAM band edges of the host in our DFT code (14 atoms): 49 s on 8 vCPUs (Intel Xeon).", "DD-RSH-CAM relaxation, with a search for lower states, in our DFT code, 6 runs (84 atoms): 33 to 67 s each on one H200.", "HSE06 single point, with a search for lower states, in our DFT code (84 atoms): 11 s on one H200.", "DD-RSH-CAM single point, with a search for lower states, in our DFT code (84 atoms): 28 s on one H200.", "HSE06 single point of a reference in our DFT code, 2 runs (1 to 2 atoms): 13 to 29 s each on 8 vCPUs (AMD EPYC).", "r²SCAN single point, with a search for lower states, in our DFT code, 5 runs (84 atoms): 31 to 186 s each on 8 vCPUs (AMD EPYC).", "r²SCAN single point of a reference in our DFT code, 2 runs (1 to 2 atoms): 3 to 5 s each on 8 vCPUs (AMD EPYC, Intel Xeon).", "G₀W₀ of the host in our DFT code (14 atoms): 8 s on 16 vCPUs (AMD EPYC).", "G₀W₀ of a doped supercell in our DFT code (84 atoms): 39 s on 16 vCPUs (Intel Xeon)."]}